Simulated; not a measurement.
{"formula": "Gd2Ag2SeS3", "space_group": "Cm", "property": "magnetic ordering temperature, exchange couplings and magnons", "method": {"name": "r²SCAN fit to collinear orders' energies, with a classical Monte Carlo", "program": "The DFT code and UppASD 6.0.2", "known_error": "Our tests had too few crystals with such spins to give its error."}, "notes": ["The couplings are from the energies of collinear orders, with the relaxed crystal held. 29 runs were made, in cells of up to 32 atoms. The k-meshes have 16 to 48 points.", "The magnons are from linear spin-wave theory without anisotropy.", "The Curie–Weiss temperature is much rougher than an ordering temperature, and can have the wrong sign where couplings compete.", "A coupling's neighbours are the number of such pairs that an atom of its first site has, on average.", "With the same couplings, quantum spins S would have mean-field and Curie–Weiss temperatures (S + 1)/S times as large as these classical ones.", "The model leaves out the spins' dipolar energy, which matters where they order at a few kelvin.", "An element's sites are numbered as they come in the structure.", "The remaining notes are on the crystal's structure and ground state.", "The gap in r²SCAN is typically 20 to 30% too narrow, by our tests.", "r²SCAN can choose the wrong magnetic order, or give one to a crystal that really has none."], "caution": "Some of these results are doubtful; see the notes after them.", "values": {"neel_temperature_K": 4.1, "mean_field_temperature_K": 6.6, "curie_weiss_temperature_K": -3.8, "model_keeps_the_order": true, "magnon_bandwidth_meV": 0.65, "fastest_magnon_speed_km_per_s": 0.23, "slowest_magnon_speed_km_per_s": 0.1, "mean_spins_with_what_they_induce_μB": {"Gd1": 7.0, "Gd2": 7.0}, "chief_couplings": [{"pair": "Gd1–Gd1", "distance_Å": 4.19, "neighbours": 2, "spins": "opposed", "J_meV": -0.56}, {"pair": "Gd2–Gd2", "distance_Å": 4.19, "neighbours": 2, "spins": "opposed", "J_meV": -0.46}, {"pair": "Gd2–Gd2", "distance_Å": 6.65, "neighbours": 4, "spins": "parallel", "J_meV": -0.07}, {"pair": "Gd1–Gd2", "distance_Å": 5.04, "neighbours": 1, "spins": "opposed", "J_meV": -0.12}, {"pair": "Gd1–Gd2", "distance_Å": 5.04, "neighbours": 2, "spins": "opposed", "J_meV": -0.06}, {"pair": "Gd1–Gd2", "distance_Å": 5.1, "neighbours": 1, "spins": "parallel", "J_meV": 0.18}, {"pair": "Gd1–Gd2", "distance_Å": 5.15, "neighbours": 2, "spins": "parallel", "J_meV": 0.15}, {"pair": "Gd1–Gd2", "distance_Å": 5.24, "neighbours": 1, "spins": "opposed", "J_meV": -0.08}]}, "structure": {"cell": {"a": 9.518, "b": 9.276, "c": 4.189, "beta": 90.95}, "sites": [["Ag", "4b", 0, 0.2504, 0], ["Gd", "2a", 0.2549, 0, 0.2551], ["Gd", "2a", 0.7401, 0, 0.7887], ["Se", "2a", 0.9508, 0, 0.2967], ["S", "2a", 0.5471, 0, 0.2756], ["S", "4b", 0.2483, 0.1999, 0.7597]], "relaxed_in": "r²SCAN", "starting_structure": "a calculated one from the Open Quantum Materials Database"}, "ground_state": {"method": "r²SCAN", "program": "dft", "energy_above_hull_meV_per_atom": 24, "magnetic_order": "antiferromagnetic"}, "notes_on_the_results": {"notes": ["They are fitted to E = −Σ J e·e over pairs of unit vectors, so a positive J favours parallel spins. There are 16 couplings, out to 7.8 Å, which take in those of longer bonds. Of the couplings, 8 are too small to tell from none, and taken as none. The model lacks a coupling between spins two steps apart along a row of neighbours, at 8.4 Å. The fit misses the energies by 0.06 meV per spin, where those energies span 1.5 meV per spin. With only 7 of the couplings it misses by 0.07, so the others may be standing in for something else, and the results are rough.", "All of one atom's couplings add up to: Gd1 +1.91, Gd2 +1.44 meV. In such a sum each counts as positive where it favours this order. In the model, parallel spins lie 1.3 meV per spin above this order, with the structure held.", "In the model this order is stable against every small turn, so no spiral, canting or other order lies lower. But the coupling that the model lacks, two steps along a row, can turn such an order into a spiral, and usually lowers the ordering temperature. So a spiral isn't ruled out for the crystal."]}, "run_times": {"this_property": ["r²SCAN single point, 18 runs (spin-polarised): from 22 s (8 atoms, 48 k-points) to 71 s (16 atoms, 24 k-points) on 4 vCPUs (Intel Xeon), summing to 13 min.", "r²SCAN single point, 11 runs (spin-polarised): from 18 s to 42 s (both of those: 32 atoms, 16 k-points) on 16 vCPUs (Intel Xeon), summing to 5.3 min.", "UppASD, classical Heisenberg Monte Carlo temperature scan with the model's ground state and spin waves (4 spins and 22 couplings per cell, supercells of some thousands of spins): 23 s on 16 vCPUs (AMD EPYC).", "Together these used 2.4 vCPU-hours."]}}